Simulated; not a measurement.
{"formula": "PdCu4Au5", "space_group": "P4/mmm", "property": "optical response and colour of a metal", "method": {"name": "r²SCAN", "program": "dft", "known_error": "In our tests on 21 metals, its reflectance near 633 nm missed the measured one by 4 percentage points in the median, but by 19 to 28 in copper, TiN and AuAl₂, and in an earlier test by 38 in VN."}, "notes": ["The spectrum is that of independent particles, without local fields or spin–orbit coupling. The free electrons' damping isn't calculated, but taken as 0.1 eV. The transitions between bands are smeared by 0.1 eV, and their lifetimes, which would smooth peaks and dips, are left out.", "A reflectance is a flat surface's at normal incidence, and the colour is that of its mirror reflection in daylight. They and ε are means over polarisations. The film is free-standing and has that mean ε, and the sunlight is AM1.5G. The sphere is far smaller than the wavelength, and a value for a range is a mean over photon energy.", "r²SCAN puts the filled d bands of Cu and Au too high, so any transitions from them begin too low, in a true metal by some tenths of an eV.", "The lowest plasmon is taken as the first energy at which ε₁ rises through zero with an ε₂ under 2, or under 5 if that zero is sharp."], "values": {"unscreened_plasma_energy_of_free_electrons_eV": 7.35, "least_unscreened_plasma_energy_over_polarisations_eV": 7.11, "polarisation_of_plasmon_and_onset": "none, as they are those of the mean ε", "lowest_plasmon_eV": null, "interband_onset_eV": null, "reflectance_percent": {"450 nm": 53, "550 nm": 63, "633 nm": 70, "650 nm": 72}, "permittivity_at_633_nm": {"ε1": -11, "ε2": 9.9}, "interband_ε2": {"0.5 eV": 71, "0.75 eV": 24, "1 eV": 14, "1.25 eV": 11, "1.5 eV": 9.4, "2 eV": 9.2, "3 eV": 7.6, "5 eV": 4.8}, "plasmonic_quality_−ε1/ε2_at_633_nm": 1.1, "colour_CIELAB": {"L*": 84, "a*": 1, "b*": 10, "C*": 10}, "sunlight_absorbed_by_an_opaque_piece_percent": 25, "daylight_through_a_10_nm_film_percent": 38, "width_of_hyperbolic_range_eV": 0.0, "absorption_of_a_small_sphere_in_water_um2_per_um3": {"400 to 700 nm": 27, "700 to 1350 nm": 2.8}, "mean_interband_ε2_from_800_to_2500_nm": 20}, "structure": {"cell": {"a": 2.912, "c": 17.506}, "sites": [["Pd", "1a", 0, 0, 0], ["Cu", "2g", 0, 0, 0.206], ["Cu", "2g", 0, 0, 0.402], ["Au", "1d", 0.5, 0.5, 0.5], ["Au", "2h", 0.5, 0.5, 0.1099], ["Au", "2h", 0.5, 0.5, 0.3041]], "relaxed_in": "r²SCAN", "starting_structure": "a calculated one from the Alexandria database"}, "ground_state": {"method": "r²SCAN", "program": "dft", "energy_above_hull_meV_per_atom": 9, "magnetic_order": "none"}, "notes_on_the_results": {"notes": ["The free electrons' plasma energy is 7.35 eV (7.5 across c and 7.1 along c). The mean ε₁ first rises through zero at 5.58 eV, but with an ε₂ of 4.4 that is too damped to count as a plasmon. With such a loss a zero counts only if its width is under a fifth of its energy, and this one's width is more than that energy. The mean ε has no plasmon up to 24 eV.", "The mean ε₂ of the transitions between bands is already over 1 at 0.3 eV, the lowest energy that is looked at, so no onset is given.", "The absorption of a small sphere of it in water has no strong, clear peak between 0.5 and 5 eV, but rises to 83 μm² per μm³ by 5 eV. The sphere's plasmon needs ε₁ near −3.5 and a small ε₂.", "From 5.40 eV to 5.84 eV, ε₁ is negative for one polarisation and positive for another. But to count as hyperbolic it has to be larger in size than ε₂ in both, and no such range is 0.05 eV wide. Within that stretch it comes nearest at 5.51 eV, where ε is −0.20 + 4.6i across c and 0.18 + 4.0i along c."]}, "run_times": {"this_property": ["r²SCAN single point with independent-particle optics (10 atoms, 484 k-points, 242-point k-mesh for the optics, 149 bands, k·p interpolation between the k-points): 1.7 min on 4 vCPUs (AMD EPYC)."]}}